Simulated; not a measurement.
{"formula": "Ag3Sn", "space_group": "Pmmn", "property": "Raman spectrum", "method": {"name": "harmonic modes at Γ, from force constants by perturbation theory in r²SCAN", "program": "The DFT code, with our own scripts for the modes and their symmetries", "known_error": "In our tests on 8 metals, half of 23 measured Raman lines were met within 2.1%, but three were 13 to 15% off."}, "notes": ["The lines' areas aren't calculated.", "The k-points can move a metal's low modes far: in our tests a denser mesh raised one by half in one metal, and made a large imaginary one real in another.", "The values leave out spin–orbit coupling.", "The remaining notes are on the crystal's structure and ground state.", "r²SCAN puts grey tin, the reference for Sn, about 0.1 eV per atom too far below white tin, the metal (against the real difference in Mehl et al., arXiv:2010.07168). So a metal's formation energy can be about 0.1 eV too high for each Sn atom, as our fit to measured intermetallics also finds, with a wide scatter. That changes its energy above the hull only where elemental Sn is a competing phase."], "caution": "Some of these results are doubtful; see the notes after them.", "structure": {"origin_choice": 2, "cell": {"a": 4.802, "b": 6.005, "c": 5.22}, "sites": [["Ag", "2a", 0.25, 0.25, 0.1736], ["Ag", "4e", 0.25, 0.0004, 0.6623], ["Sn", "2b", 0.25, 0.75, 0.1676]], "relaxed_in": "r²SCAN", "starting_structure": "a measured one from the Crystallography Open Database"}, "values": {"lines_allowed_by_symmetry": 12, "strongest_line_cm-1": null, "strongest_line_percent_of_area": null, "strongest_line_efficiency_1e-9_per_cm_per_sr": null, "total_efficiency_1e-9_per_cm_per_sr": null, "lines": [{"frequency_cm-1": 59, "symmetry": "B3g", "kinetic_energy_and_motion": "Ag 94%"}, {"frequency_cm-1": 68, "symmetry": "Ag", "kinetic_energy_and_motion": "Ag 96%"}, {"frequency_cm-1": 74, "symmetry": "Ag", "kinetic_energy_and_motion": "Sn 63%, Ag 37%"}, {"frequency_cm-1": 78, "symmetry": "B2g", "kinetic_energy_and_motion": "Sn 60%, Ag 40%"}, {"frequency_cm-1": 95, "symmetry": "B3g", "kinetic_energy_and_motion": "Ag 100%"}, {"frequency_cm-1": 108, "symmetry": "Ag", "kinetic_energy_and_motion": "Ag 99%"}, {"frequency_cm-1": 113, "symmetry": "B1g", "kinetic_energy_and_motion": "Ag 100%"}, {"frequency_cm-1": 129, "symmetry": "B3g", "kinetic_energy_and_motion": "Sn 63%, Ag 37%"}, {"frequency_cm-1": 135, "symmetry": "Ag", "kinetic_energy_and_motion": "Ag 67%, Sn 33%"}, {"frequency_cm-1": 154, "symmetry": "B2g", "kinetic_energy_and_motion": "Ag 69%, Sn 31%"}], "other_lines_cm-1": [68, 72], "optical_modes_by_where_symmetry_allows_them": {"Raman": "4Ag + B1g + 3B2g + 4B3g", "infrared": "3B1u + 3B2u + 2B3u", "neither Raman nor infrared": "Au"}}, "ground_state": {"method": "r²SCAN", "program": "dft", "energy_above_hull_meV_per_atom": 19, "magnetic_order": "none"}, "notes_on_the_results": {"notes": ["Of the 12 lines, 10 are described in full.", "In r²SCAN the crystal has no gap, so any laser would be in resonance.", "A separate calculation of its harmonic spectrum, by frozen waves, found no imaginary mode at its own wavevectors."]}, "run_times": {"this_property": ["r²SCAN DFPT Γ-point phonons with their ground state (8 atoms, 560 k-points): 6.0 min on 16 vCPUs (AMD EPYC)."]}}